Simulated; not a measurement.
{"film": "amorphous silicon oxycarbide with 9% C and no H", "guest": "Mo", "charge": "+1", "method": "Plane-wave PAW DFT in our DFT code, at Γ, in fixed periodic cells with one added atom of the guest. Many starts were proposed by a learned potential, and r²SCAN found every structure here, with a cutoff of 330 eV, coarse grids and a held total spin. Energies are single points at those structures, with a free spin and the program's search for lower electronic states, in r²SCAN, r²SCAN+rVV10 and PBEsol at 570 eV, and in HSE06 and DD-PBE0 at 510 eV. (The cutoffs are smooth, and the program's warnings quote their upper ends, 10% higher.) Another method may prefer another site, spin or path than r²SCAN's. DD-PBE0 is PBE0 with 1/ε∞ of exact exchange, here 0.39. A full shell with a wide gap was tested for a magnetic state only in r²SCAN. There is no spin–orbit coupling, and no thermal or zero-point term. A cell's highest filled and lowest empty Kohn–Sham levels are given where they lie at the guest, shifted for its images, which can put them outside the gap.", "cells": "The film is modelled by 5 periodic cells, with no surface, which were chosen from 12 for a low energy and a wide gap. Each was built from chosen groups, with no dangling bond, by Wooten, Winer and Weaire's bond switching on our own rough springs, at a chosen 2.3 g/cm³, so its chemistry is assumed, and a deposited film has more defects. The learned potential PET-MAD-S 1.6 then relaxed each, with or without a brief anneal, and kept whichever of 50 or more local disturbances lowered it, and r²SCAN+rVV10 relaxed it to zero stress. This record uses 3 of them.", "check_against_measurements": "This film and charge haven't been checked. In the method's main check, which it missed, singly charged ions' barriers in SiO₂ and As₂Se₃ were about a quarter too low. Six looser comparisons were from 56% too low to 31% too high, and four disputed or doubtful measurements were missed by factors of 2 to 9.", "known_errors": "Cells' barriers scatter by a median 21% of their mean. A missed chain leaves a barrier too high, and a missed site too low. Searched twice as hard from another seed, 11 barriers under 2.8 eV moved by a mean of 7% (37% at worst). Higher ones are usually too high: 11 moved by a mean of 12% (39% at worst), mostly downwards. The RPA, at r²SCAN's structures, differed from 113 full shells' barriers by a mean of 4%, and VASP's r²SCAN from 14 barriers by 1%. In cells four times as large, 9 barriers at charge +1 moved by a mean of 1.4%, and 3 other saddles weren't found again. Real films have rarer and deeper traps, and other defects, than a few small cells do.", "film_alone": {"atoms_in_a_cell": {"Si": 42, "C": 10, "O": 64}, "density_g_per_cm3": 2.38, "r²SCAN_permittivity_at_Γ_as_a_median_of_three_cells": {"static": 4.67, "optical": 2.57}, "gap_at_Γ_eV": {"r²SCAN": 5.34, "r²SCAN+rVV10": 5.29, "PBEsol": 4.69, "HSE06": 6.15, "DD-PBE0": 8.11}}, "definitions": "A cell's barrier is the highest top on the lowest chain of hops found that takes the guest from its lowest site to a site at least 10 Å away, and counts from the lowest site. The search, in r²SCAN, pulled the guest from the low sites in many directions, ran elastic bands between some of them, converged the saddles that mattered, and relaxed to both sides of each. The other methods were run only at the first site and r²SCAN's one or two highest tops, so they can miss their own highest. It's that atom's own barrier, with no field and no other defect. The charge is the whole cell's, and the barrier has no correction for its images. The film's strain energy is that of its atoms as they stand, with the guest taken away, over the untouched film. Its lasting change compares the last site with the first, each emptied and relaxed. Two of the film's atoms count as bonded up to 0.33 Å over their covalent radii's sum, unless both are Si, Ge, B or P and they share two or more N, O or C neighbours. A bond is listed as broken or made only if their distance also changes by over 0.5 Å, and a metal's contacts with metals, Si or Ge aren't listed.", "this_charge's_mean_energy_over_the_stablest_at_mid-gap_eV": {"r²SCAN": 0.4, "HSE06": 0.29}, "mean_barrier_eV": {"r²SCAN": 2.24, "r²SCAN+rVV10": 2.21, "PBEsol": 2.06, "HSE06": 2.26, "DD-PBE0": 2.27}, "methods_spread_percent_of_r²SCAN's": 9, "methods_agree_on_the_cells'_order": true, "rates": {"about": "log₁₀ of the rate a second of such a move, from each method's mean barrier, with an assumed prefactor of 10¹³ a second, no field, and the film and the charge unchanged. An error of 0.2 eV is 1.5 powers of ten at 400 °C.", "100 °C": {"r²SCAN": -17.3, "r²SCAN+rVV10": -16.8, "PBEsol": -14.8, "HSE06": -17.5, "DD-PBE0": -17.7, "r²SCAN's_slowest_and_fastest_cells": [-25.5, -11.1]}, "400 °C": {"r²SCAN": -3.8, "r²SCAN+rVV10": -3.5, "PBEsol": -2.4, "HSE06": -3.9, "DD-PBE0": -4.0, "r²SCAN's_slowest_and_fastest_cells": [-8.3, -0.4]}}, "by_cell": {"cell 1": {"search": "332 pulls and 16 bands met 121 sites and 36 converged saddles, in 11,032 force calls, of which the last 4,119 gained little or nothing.", "barrier_eV": {"r²SCAN+rVV10": 2.06, "PBEsol": 1.75, "HSE06": 2.1, "DD-PBE0": 2.23}, "r²SCAN": {"lowest_site": {"film's_bonds_changed": {"broken": {"Si–O": 1}}, "neighbours_Å": "O 1.89, O 2.19, O 2.49, Si 2.56", "guest's_Bader_charge_e": 1.35, "cell's_moment_μB": 3.0, "guest's_Hirshfeld_moment_μB": 2.67, "highest_filled_level": {"over_the_film's_valence_edge_eV": 0.44, "share_on_the_guest": 0.67}, "lowest_empty_level": {"over_the_film's_valence_edge_eV": 2.0, "share_on_the_guest": 0.7}, "film's_strain_energy_eV": 4.34, "atoms_within_3.6_Å_of_the_guest_xyz": "O -1.22 -1.18 0.82; O -0.73 2.05 -0.20; O -1.87 0.32 -1.60; Si 1.35 -0.55 2.11; Si -2.29 1.74 -0.85; O 1.21 1.81 -2.34; O 2.86 1.55 -0.37; Si -2.21 -1.26 2.12; O -3.09 1.30 0.46; Si -0.52 3.24 1.02; O 0.32 -0.68 3.40; O 2.22 -1.93 1.97; O 0.91 3.01 1.68"}, "highest_top": {"distance_from_the_lowest_site_Å": 8.4, "film's_bonds_changed_since_then": {"made": {"Si–O": 1}}, "neighbours_Å": "O 2.15, O 2.20, O 2.26, O 2.30, Si 2.31, O 2.41", "guest's_Bader_charge_e": 0.88, "cell's_moment_μB": 3.0, "guest's_Hirshfeld_moment_μB": 2.51, "highest_filled_level": {"over_the_film's_valence_edge_eV": 2.2, "share_on_the_guest": 0.76}, "lowest_empty_level": {"over_the_film's_valence_edge_eV": 3.81, "share_on_the_guest": 0.55}, "film's_strain_energy_eV": 1.42, "atoms_within_3.6_Å_of_the_guest_xyz": "O 1.32 -1.70 -0.08; O -1.45 1.66 -0.09; O -0.96 -1.80 0.97; O 0.48 0.21 -2.24; Si -0.71 1.41 -1.69; O 2.11 1.11 0.32; Si 0.59 -2.11 1.35; O -2.04 0.20 2.16; Si 1.65 2.65 -0.03; O 1.24 -1.40 2.64; Si -2.12 -1.39 2.06; C 0.50 2.91 -1.54; Si 2.06 0.10 -2.78; O -3.43 -0.32 -0.70; O -2.19 1.23 -2.47"}, "hops": [{"top_eV": 0.69, "neighbours_at_the_top_Å": "O 2.39, O 2.69", "next_site_eV": 0.97, "neighbours_there_Å": "O 2.14, O 2.22, O 2.31, O 2.76, O 2.77", "guest_moves_Å": 6.3, "film's_largest_move_Å": 1.1, "lesser_sites_passed": 4}, {"neighbours_at_the_top_Å": "O 2.06, O 2.17, Si 2.41, O 2.43, O 2.47, O 2.60", "next_site_eV": 1.93, "neighbours_there_Å": "O 2.17, O 2.17, O 2.17, O 2.25, Si 2.37", "guest_moves_Å": 2.0, "film's_largest_move_Å": 0.6, "lesser_sites_passed": 2}, {"neighbours_at_the_top_Å": "O 2.15, O 2.20, O 2.26, O 2.30, Si 2.31, O 2.41", "next_site_eV": 0.98, "neighbours_there_Å": "O 1.91, O 2.12, O 2.27, Si 2.44", "guest_moves_Å": 2.1, "film's_largest_move_Å": 0.8, "lesser_sites_passed": 1}, {"top_eV": 1.0, "neighbours_at_the_top_Å": "O 2.24, O 2.28, O 2.73, O 2.76", "next_site_eV": 0.44, "neighbours_there_Å": "O 2.38, O 2.50, O 2.63, O 2.71", "guest_moves_Å": 1.4, "film's_largest_move_Å": 1.0, "lesser_sites_passed": 1}], "film's_bonds_changed_at_the_end": {"made": {"Si–O": 1}}, "lasting_change_in_the_film_eV": 0.0}}, "cell 2": {"search": "10 paths that a learned potential proposed, 301 pulls (13 of them drawing together atoms of the film that had lost a bond) and 19 bands met 117 sites and 33 converged saddles, in 11,028 force calls, of which the last 3,952 gained little or nothing.", "barrier_eV": {"r²SCAN": 1.78, "r²SCAN+rVV10": 1.73, "PBEsol": 1.67, "HSE06": 1.77, "DD-PBE0": 1.69}, "r²SCAN": {"lowest_site": {"film's_bonds_changed": {"broken": {"Si–O": 1}}, "neighbours_Å": "O 1.87, O 2.13, Si 2.43, O 2.58", "guest's_Bader_charge_e": 1.28, "cell's_moment_μB": 3.0, "guest's_Hirshfeld_moment_μB": 2.67, "highest_filled_level": {"over_the_film's_valence_edge_eV": 0.46, "share_on_the_guest": 0.69}, "lowest_empty_level": {"over_the_film's_valence_edge_eV": 2.32, "share_on_the_guest": 0.67}, "film's_strain_energy_eV": 4.86, "atoms_within_3.6_Å_of_the_guest_xyz": "O -1.27 0.45 1.30; O 1.22 1.59 -0.73; Si -1.22 -0.59 -2.02; O 0.43 -0.84 -2.40; Si -2.53 1.46 0.98; O -2.32 2.10 -0.50; Si 2.34 1.21 -1.97; O 2.93 -0.23 -1.59; Si 0.62 3.18 -0.87; O -0.19 3.54 0.44"}, "highest_top": {"distance_from_the_lowest_site_Å": 3.0, "film's_bonds_changed_since_then": {"made": {"Si–O": 1}}, "neighbours_Å": "O 2.16, O 2.17, O 2.28, O 2.60", "guest's_Bader_charge_e": 1.09, "cell's_moment_μB": 3.0, "guest's_Hirshfeld_moment_μB": 2.96, "highest_filled_level": {"over_the_film's_valence_edge_eV": 2.05, "share_on_the_guest": 0.45}, "lowest_empty_level": {"over_the_film's_valence_edge_eV": 2.81, "share_on_the_guest": 0.69}, "film's_strain_energy_eV": 1.76, "atoms_within_3.6_Å_of_the_guest_xyz": "O 1.13 1.60 -0.91; O -1.15 1.83 0.17; O -1.31 -1.24 1.41; O -0.84 -2.26 -0.97; Si 0.19 2.80 -0.20; Si 1.24 0.72 -2.54; Si -1.74 -2.49 0.39; C 0.32 -0.77 -3.32; O -2.89 -0.53 -1.85; Si -2.83 1.99 0.36; Si -0.42 -2.32 -2.61; O -3.49 0.51 0.36; O -1.84 0.74 2.96"}, "hops": [{"top_eV": 1.22, "neighbours_at_the_top_Å": "O 1.81, Si 2.47", "next_site_eV": 0.22, "neighbours_there_Å": "O 1.91, O 2.30, Si 2.40, C 2.52", "guest_moves_Å": 2.6, "film's_largest_move_Å": 0.6}, {"top_eV": 1.78, "neighbours_at_the_top_Å": "O 2.16, O 2.17, O 2.28, O 2.60", "next_site_eV": 0.32, "neighbours_there_Å": "O 1.91, O 2.16, O 2.30, Si 2.39", "guest_moves_Å": 1.2, "film's_largest_move_Å": 1.6, "lesser_sites_passed": 1}, {"top_eV": 0.75, "neighbours_at_the_top_Å": "O 2.20", "next_site_eV": 0.19, "neighbours_there_Å": "O 2.28, O 2.29", "guest_moves_Å": 6.1, "film's_largest_move_Å": 0.9, "lesser_sites_passed": 2}, {"top_eV": 0.6, "neighbours_at_the_top_Å": "O 2.26, O 2.61, O 2.67, O 2.67", "next_site_eV": 0.82, "neighbours_there_Å": "O 2.27, O 2.31, O 2.34", "guest_moves_Å": 1.4, "film's_largest_move_Å": 0.1}, {"top_eV": 0.73, "neighbours_at_the_top_Å": "O 2.19, O 2.22", "next_site_eV": 0.4, "neighbours_there_Å": "O 2.22, O 2.31, O 2.47", "guest_moves_Å": 2.1, "film's_largest_move_Å": 0.2}, {"top_eV": 0.53, "neighbours_at_the_top_Å": "O 2.28, O 2.65", "next_site_eV": 0.42, "neighbours_there_Å": "O 2.11, O 2.15, O 2.66", "guest_moves_Å": 2.7, "film's_largest_move_Å": 0.5}], "film's_bonds_changed_at_the_end": {"made": {"Si–O": 1}}, "lasting_change_in_the_film_eV": 0.0}}, "cell 3": {"search": "16 paths that a learned potential proposed, 541 pulls (48 of them drawing together atoms of the film that had lost a bond) and 30 bands met 145 sites and 58 converged saddles, in 16,374 force calls, of which the last 7,625 gained little or nothing.", "barrier_eV": {"r²SCAN": 2.85, "r²SCAN+rVV10": 2.85, "PBEsol": 2.76, "HSE06": 2.91, "DD-PBE0": 2.91}, "r²SCAN": {"lowest_site": {"film's_bonds_changed": {"broken": {"Si–C": 2}}, "neighbours_Å": "C 2.12, C 2.19, O 2.19, O 2.34, O 2.40", "guest's_Bader_charge_e": 1.52, "cell's_moment_μB": 3.0, "guest's_Hirshfeld_moment_μB": 2.58, "highest_filled_level": {"over_the_film's_valence_edge_eV": 0.72, "share_on_the_guest": 0.68}, "lowest_empty_level": {"over_the_film's_valence_edge_eV": 2.92, "share_on_the_guest": 0.57}, "film's_strain_energy_eV": 4.0, "atoms_within_3.6_Å_of_the_guest_xyz": "C 0.27 1.98 0.71; C -2.18 -0.21 0.08; O 1.58 -0.78 1.30; O -0.99 1.42 -1.57; O -0.64 -2.19 0.73; Si -2.22 0.25 -1.70; Si -1.01 2.67 -0.40; Si -2.29 -1.92 0.66; Si -0.19 1.84 2.49; O 1.82 -2.57 -0.67; O -1.56 -0.93 -2.68; Si -2.78 1.10 1.29; Si 2.19 -2.28 0.87; O -1.75 1.33 2.55; O 0.64 0.64 3.25; Si 1.93 2.75 0.56; Si 1.95 -0.26 2.98"}, "highest_top": {"distance_from_the_lowest_site_Å": 9.6, "film's_bonds_changed_since_then": {"broken": {"Si–O": 1}, "made": {"Si–C": 2}}, "neighbours_Å": "O 2.00, O 2.20, O 2.38, O 2.56", "guest's_Bader_charge_e": 1.18, "cell's_moment_μB": 3.0, "guest's_Hirshfeld_moment_μB": 2.99, "highest_filled_level": {"over_the_film's_valence_edge_eV": 1.88, "share_on_the_guest": 0.34}, "lowest_empty_level": {"over_the_film's_valence_edge_eV": 2.93, "share_on_the_guest": 0.55}, "film's_strain_energy_eV": 3.46, "atoms_within_3.6_Å_of_the_guest_xyz": "O -1.90 0.40 0.48; O 0.10 2.11 -0.63; O 2.03 0.11 -1.24; O -1.21 -0.70 -2.14; Si -0.45 -2.18 -1.76; Si 1.10 2.73 0.58; O 1.20 -2.19 -1.78; O 2.46 1.82 0.46; Si -2.70 1.68 -0.06; Si -0.65 2.62 -2.08; Si 2.36 -1.18 -2.19; O 0.31 2.77 2.00; Si -2.60 0.07 -2.31; Si 3.13 1.32 -0.97; C -2.33 1.84 -1.94"}, "hops": [{"top_eV": 1.42, "neighbours_at_the_top_Å": "C 2.11, C 2.17, O 2.29, O 2.41, Si 2.52", "next_site_eV": 0.73, "neighbours_there_Å": "C 2.11, C 2.24, O 2.34, Si 2.48", "guest_moves_Å": 0.4, "film's_largest_move_Å": 1.5, "lesser_sites_passed": 1}, {"top_eV": 1.79, "neighbours_at_the_top_Å": "O 2.21, O 2.79", "next_site_eV": 1.33, "neighbours_there_Å": "O 2.20, O 2.25, O 2.56", "guest_moves_Å": 3.7, "film's_largest_move_Å": 2.1, "lesser_sites_passed": 2}, {"top_eV": 1.89, "neighbours_at_the_top_Å": "O 2.20, O 2.51", "next_site_eV": 1.05, "neighbours_there_Å": "O 2.28, O 2.35", "guest_moves_Å": 4.5, "film's_largest_move_Å": 0.2, "lesser_sites_passed": 1}, {"neighbours_at_the_top_Å": "O 2.08, O 2.24, O 2.73", "next_site_eV": 1.16, "neighbours_there_Å": "O 1.98, O 2.08, O 2.42, Si 2.52", "guest_moves_Å": 2.7, "film's_largest_move_Å": 1.2, "lesser_sites_passed": 2}, {"top_eV": 2.46, "neighbours_at_the_top_Å": "O 1.89, O 2.14", "next_site_eV": 1.99, "neighbours_there_Å": "O 1.96, O 2.19, O 2.29, O 2.40", "guest_moves_Å": 3.7, "film's_largest_move_Å": 0.8, "lesser_sites_passed": 3}, {"top_eV": 2.85, "neighbours_at_the_top_Å": "O 2.00, O 2.20, O 2.38, O 2.56", "next_site_eV": 2.05, "neighbours_there_Å": "O 1.99, O 2.14, O 2.23, O 2.37, Si 2.46", "guest_moves_Å": 0.9, "film's_largest_move_Å": 1.0, "lesser_sites_passed": 1}], "film's_bonds_changed_at_the_end": {"broken": {"Si–O": 1}, "made": {"Si–C": 2}}, "lasting_change_in_the_film_eV": -2.81}}}, "doubts": ["Some of these results are doubtful; see the notes after them."], "notes_on_the_results": {"doubts": ["At the highest top in cell 2, the state in DD-PBE0 has a moment of about 5 μB, but the structure was found with 3.", "At the highest top in cell 2, the program questions the state or energy in DD-PBE0 (changed_orbitals).", "In the single step over the highest top in cell 3, one of the film's atoms moves 0.9 Å, and the guest only 0.3 Å. That may be what frees the guest, or a lower chain may avoid it."]}, "run_times": ["further relaxations at one charge, in r²SCAN at the searches' cutoff, in our DFT code, 3 runs (117 atoms): 206 to 218 s each on one H200.", "a stretch of the search for hops, in r²SCAN at the searches' cutoff, in our DFT code, 5 runs (117 atoms): 634 to 3,756 s each on one H200.", "bands that could complete a lower chain, in r²SCAN at the searches' cutoff, in our DFT code, 3 runs (117 atoms): 164 to 236 s each on one H100.", "single points in r²SCAN, with the search for lower states, in our DFT code, 10 runs (116 to 117 atoms): 82 to 913 s each on 8 vCPUs (AMD EPYC).", "single points in r²SCAN, then r²SCAN+rVV10, then PBEsol, with the search for lower states, in our DFT code, 7 runs (117 atoms): 154 to 486 s each on 8 vCPUs (AMD EPYC, Intel Xeon).", "single points in HSE06, then DD-PBE0, with the search for lower states, in our DFT code, 7 runs (117 atoms): 31 to 53 s each on one H200.", "relaxations of the film with the guest taken out, in r²SCAN at the searches' cutoff, in our DFT code, 3 runs (116 atoms): 169 to 217 s each on 4 vCPUs (AMD EPYC).", "searches for saddles and their ends with a learned potential, and not DFT, 4 runs (117 atoms): 333 to 534 s each on one shared H100.", "saddles from proposed paths, in r²SCAN at the searches' cutoff, in our DFT code, 2 runs (117 atoms): 912 to 1,128 s each on one H200."]}